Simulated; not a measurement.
{"material": "amorphous SiO₂/largely crystalline HfO₂ with an oxide layer of C, at 3.6×10¹⁴ cations/cm²", "family": "thinner and thicker dipole layers between amorphous silica and largely crystalline hafnia", "design": {"dopant": "C", "codopant": null, "share": 50, "cations": 4}, "added_cations_1e14_per_cm2": {"C": 3.63}, "method": "Learned potentials made this structure. NEP89 quenched the two films, and PET-MAD relaxed them, and then, with every mass set to 25 u, melted the middle of the stack at 5000 K, held it at 3200 K for 4.5 ps, cooled it to 1400 K in 9 ps and then to 100 K, and relaxed it. r²SCAN at 500 eV (PAW, Γ point, dipole correction) then relaxed it for up to 12 steps, towards 0.12 eV/Å. Atoms tagged 0 stayed where the potentials put them, and those tagged 2 moved as one body. The undoped stacks' and crystalline oxides' values were calculated beforehand in the DFT code, with the same PAW files. A threshold shift is the vacuum step of a blank, which is the same stack with a layer of HfO₂, less this stack's. In trials with C alone, at eight cations a cell, no chain of bonds joined the silica to the hafnia in 12 of 16 cells. The shift of such a cell is that of two separate faces with the oxide between them, and not of a bonded gate stack. About half of the carbon was free CO₂. The blank's layer has as many cations as this one. What HSE06 adds to the blank is taken from a blank with eight. No cell was tested for whether bonds still join the silica to the hafnia.", "check_against_measurements": "At this dose the method failed its check. With La, Al and Y, mean shifts from the blank were 0.165 V off, where predicting no shift gives 0.166, though the three came out in the measured order. From the stack with no layer, which wasn't the check's zero, they were 0.05 V off. The measured values were interpolated or scaled from other doses, and the other elements and quantities are unchecked at this one. No measured shift was compared for C.", "limits": "There is no silicon channel, gate metal or fixed charge, and the layer was put at the interface by hand. The potentials have no explicit long-range electrostatics. PET-MAD's energies favour large dipoles more than r²SCAN's do, so it probably exaggerates differences between layers. The slab's free faces can set its gap. The melt's height is fixed by an assumed volume for each oxide, which the added thickness mostly repeats.", "note": "This is one small glass. Its step scatters from glass to glass by 0.6 to 1.2 V, depending on the layer, so only the mean of many is a prediction. A state's shares are as the DFT code divides it among the atoms, and another division would give other shares.", "zero_of_the_shifts": "The blank only adds HfO₂ to HfO₂, which should shift nothing, yet its vacuum step lies 0.21 ± 0.05 V from that of the stack with no layer, for an unknown cause. So the zero of these shifts is unsure by about that much, and those from the blank were mostly more negative than the measured ones.", "r2SCAN": {"vacuum_step_hafnia_less_silica_eV": -0.576, "slab_gap_eV": 4.454, "highest_filled_state_shares": {"Si": 0.0, "O": 0.95, "Hf": 0.02, "C": 0.03}, "lowest_empty_state_shares": {"Si": 0.0, "O": 0.39, "Hf": 0.61, "C": 0.0}, "threshold_shift_V": -1.382, "largest_force_left_eV_per_angstrom": 0.248, "dopants": {"C": {"effective_coordination_number": 2.18, "oxygen_bond_angstrom": 1.188, "share_of_its_oxygens_on_Si": 0.0, "share_of_its_oxygens_on_Hf": 0.44}}, "Si_O_Si_bridges": 47, "oxygens_on_one_Si": 2, "O_O_bonds": 0}, "structure_from_the_learned_potentials": {"cell_angstrom": [10.5, 10.5, 28.0], "elements": "Si Si Si O Si O Si O O O O Si Si Si Si O O Si O Si Si O O Si O Si O O Si O O Si O Si O Si Si O Si Si Si O O O O O O O O Si O O O O Si O O O O O O O O O O O O O O O O O O Hf Hf O O O O O O O O O Hf O O O O O O O O Hf O O O Hf O Hf O O Hf O Hf Hf Hf O O O Hf O O Hf Hf O O Hf O O Hf Hf O O O Hf Hf O O Hf Hf O Hf O O O O Hf Hf O O Hf O O O C O O O C O C O O C O", "tags": "101111000111011101011101101001101000010001110000010101001001000001010111211112112111222122212111221211221122222222112222112121111211212112121221111111111111", "positions_angstrom": [[2.837, 6.652, 11.164], [4.583, 10.281, 5.961], [5.642, 6.042, 10.928], [9.949, 8.702, 10.017], [9.551, 8.718, 13.152], [8.286, 3.665, 9.915], [7.96, 3.932, 8.346], [3.571, 0.845, 5.203], [2.392, 4.998, 7.465], [2.073, 2.474, 11.932], [5.856, 6.822, 9.529], [8.516, 6.248, 11.591], [2.43, 1.911, 5.72], [3.094, 1.318, 11.359], [4.542, 3.246, 10.168], [2.965, 0.868, 9.769], [4.439, 0.126, 7.564], [1.82, 3.864, 11.103], [9.932, 1.533, 7.219], [9.364, 3.529, 11.104], [9.701, 10.147, 10.68], [4.353, 6.557, 11.764], [4.771, 2.489, 8.742], [1.637, 9.511, 12.08], [5.527, 4.444, 10.595], [3.667, 1.329, 8.365], [3.1, 6.54, 9.568], [2.744, 3.464, 5.292], [8.448, 7.494, 6.518], [10.293, 1.995, 15.364], [0.736, 10.483, 11.105], [3.612, 7.319, 6.248], [1.97, 5.379, 11.722], [7.721, 10.218, 5.779], [0.664, 5.128, 5.599], [2.115, 6.365, 8.296], [6.062, 6.389, 7.986], [9.25, 2.394, 12.244], [2.249, 4.91, 5.84], [8.604, 1.15, 8.073], [9.87, 1.815, 5.615], [3.021, 3.816, 10.008], [9.434, 7.283, 12.386], [8.753, 6.413, 9.994], [9.361, 3.34, 5.278], [0.924, 1.578, 5.15], [7.606, 2.42, 7.888], [9.434, 7.773, 7.796], [8.337, 8.736, 5.477], [9.857, 7.319, 9.236], [4.711, 6.505, 7.126], [4.549, 2.091, 11.343], [7.852, 10.403, 7.392], [8.905, 9.839, 12.105], [9.651, 4.77, 6.022], [9.295, 4.494, 7.594], [0.681, 6.436, 9.042], [6.132, 10.405, 5.434], [3.072, 6.178, 5.192], [9.065, 4.816, 12.069], [4.128, 8.732, 5.662], [7.008, 7.414, 7.212], [8.808, 6.131, 5.687], [6.715, 4.896, 7.976], [2.352, 7.602, 7.258], [0.638, 9.131, 13.324], [8.712, 0.802, 5.036], [2.155, 8.076, 11.521], [2.51, 1.845, 7.347], [9.028, 0.701, 9.621], [6.926, 6.336, 11.881], [0.344, 3.686, 10.463], [8.661, 1.75, 22.891], [0.557, 8.843, 17.825], [8.315, 10.498, 18.853], [1.99, 8.814, 19.234], [9.623, 10.39, 17.324], [8.631, 3.501, 20.936], [4.374, 6.978, 17.291], [0.242, 5.594, 15.633], [0.977, 8.736, 22.964], [4.62, 5.308, 19.305], [7.259, 5.143, 18.764], [4.496, 8.786, 19.321], [4.786, 5.238, 21.42], [8.665, 8.742, 22.9], [8.628, 10.489, 20.944], [9.795, 8.701, 19.348], [5.906, 3.492, 21.124], [3.416, 1.743, 22.903], [8.634, 7.0, 20.935], [4.477, 10.148, 16.794], [0.661, 6.994, 21.135], [5.616, 5.509, 17.461], [7.577, 1.759, 14.552], [1.717, 0.174, 17.551], [3.417, 8.733, 22.891], [7.375, 6.991, 22.517], [9.861, 1.738, 19.264], [10.041, 5.246, 21.422], [9.842, 5.351, 19.282], [8.341, 4.742, 14.748], [7.37, 3.496, 22.517], [3.382, 6.972, 20.943], [8.755, 6.541, 15.503], [9.442, 3.224, 14.105], [10.041, 8.741, 21.434], [3.376, 10.495, 20.946], [3.377, 3.482, 20.937], [3.415, 5.229, 22.897], [10.042, 1.744, 21.429], [0.975, 1.744, 22.959], [0.972, 5.244, 22.955], [7.373, 10.493, 22.525], [0.25, 1.734, 17.273], [1.587, 7.107, 17.468], [0.654, 3.494, 21.138], [2.126, 10.49, 22.534], [6.226, 8.739, 22.948], [0.655, 10.491, 21.151], [8.37, 3.407, 18.876], [8.276, 7.05, 18.753], [6.22, 5.242, 22.946], [1.676, 3.16, 17.715], [8.662, 5.25, 22.887], [3.433, 3.565, 18.713], [3.159, 7.059, 18.832], [2.165, 5.229, 19.035], [4.684, 3.79, 17.213], [2.125, 6.986, 22.527], [3.343, 10.332, 18.881], [5.324, 5.425, 15.062], [4.785, 1.743, 21.426], [0.66, 4.273, 13.878], [6.223, 1.749, 22.95], [4.117, 1.684, 19.227], [7.321, 8.783, 18.696], [4.793, 8.737, 21.424], [0.65, 5.175, 17.747], [5.901, 10.493, 21.14], [9.646, 7.168, 17.258], [2.125, 3.49, 22.525], [5.907, 6.988, 21.126], [7.248, 6.623, 16.741], [6.121, 0.269, 13.547], [6.852, 1.008, 14.031], [2.93, 10.495, 12.305], [3.948, 8.917, 14.902], [4.757, 3.548, 13.833], [1.148, 4.884, 14.915], [2.29, 4.821, 15.323], [4.22, 9.507, 15.845], [7.348, 1.732, 18.559], [8.872, 8.353, 14.564], [5.008, 4.479, 14.458], [9.63, 3.613, 17.367]]}, "structure_after_r2SCAN": {"cell_angstrom": [10.5, 10.5, 28.0], "elements": "Si Si Si O Si O Si O O O O Si Si Si Si O O Si O Si Si O O Si O Si O O Si O O Si O Si O Si Si O Si Si Si O O O O O O O O Si O O O O Si O O O O O O O O O O O O O O O O O O Hf Hf O O O O O O O O O Hf O O O O O O O O Hf O O O Hf O Hf O O Hf O Hf Hf Hf O O O Hf O O Hf Hf O O Hf O O Hf Hf O O O Hf Hf O O Hf Hf O Hf O O O O Hf Hf O O Hf O O O C O O O C O C O O C O", "tags": "101111000111011101011101101001101000010001110000010101001001000001010111211112112111222122212111221211221122222222112222112121111211212112121221111111111111", "positions_angstrom": [[2.831, 6.703, 11.168], [4.583, 10.281, 5.961], [5.63, 6.071, 10.922], [10.056, 8.765, 9.978], [9.508, 8.921, 13.133], [8.29, 3.725, 9.922], [7.96, 3.932, 8.346], [3.571, 0.845, 5.203], [2.392, 4.998, 7.465], [2.076, 2.531, 11.928], [5.842, 6.842, 9.517], [8.492, 6.389, 11.629], [2.43, 1.911, 5.72], [3.094, 1.365, 11.366], [4.541, 3.273, 10.159], [2.985, 0.888, 9.779], [4.439, 0.126, 7.564], [1.825, 3.913, 11.092], [9.932, 1.533, 7.219], [9.369, 3.625, 11.12], [9.758, 10.209, 10.63], [4.347, 6.598, 11.754], [4.771, 2.489, 8.742], [1.649, 9.577, 12.07], [5.526, 4.475, 10.58], [3.667, 1.329, 8.365], [3.087, 6.577, 9.568], [2.744, 3.464, 5.292], [8.448, 7.494, 6.518], [9.937, 2.613, 15.481], [0.78, 10.56, 11.075], [3.612, 7.319, 6.248], [1.97, 5.424, 11.709], [7.721, 10.218, 5.779], [0.664, 5.128, 5.599], [2.115, 6.365, 8.296], [6.062, 6.389, 7.986], [9.235, 2.586, 12.33], [2.249, 4.91, 5.84], [8.604, 1.15, 8.073], [9.87, 1.815, 5.615], [3.022, 3.848, 9.992], [9.34, 7.438, 12.473], [8.754, 6.541, 10.038], [9.361, 3.34, 5.278], [0.924, 1.578, 5.15], [7.606, 2.42, 7.888], [9.434, 7.773, 7.796], [8.337, 8.736, 5.477], [9.884, 7.366, 9.24], [4.711, 6.505, 7.126], [4.544, 2.144, 11.356], [7.852, 10.403, 7.392], [8.909, 9.966, 12.011], [9.651, 4.77, 6.022], [9.295, 4.494, 7.594], [0.674, 6.435, 9.03], [6.132, 10.405, 5.434], [3.072, 6.178, 5.192], [9.096, 4.96, 12.048], [4.128, 8.732, 5.662], [7.008, 7.414, 7.212], [8.808, 6.131, 5.687], [6.715, 4.896, 7.976], [2.352, 7.602, 7.258], [0.614, 9.245, 13.292], [8.712, 0.802, 5.036], [2.157, 8.131, 11.525], [2.51, 1.845, 7.347], [9.052, 0.748, 9.599], [6.9, 6.388, 11.872], [0.345, 3.752, 10.462], [8.324, 2.516, 22.968], [0.283, 9.607, 17.921], [8.002, 11.203, 18.917], [1.692, 9.576, 19.318], [9.332, 11.127, 17.419], [8.294, 4.267, 21.013], [4.113, 7.732, 17.358], [0.08, 6.172, 15.687], [0.639, 9.502, 23.041], [4.297, 6.067, 19.363], [6.928, 5.881, 18.85], [4.189, 9.554, 19.396], [4.448, 6.005, 21.498], [8.327, 9.509, 22.977], [8.291, 11.256, 21.021], [9.485, 9.432, 19.41], [5.568, 4.258, 21.201], [3.078, 2.509, 22.98], [8.296, 7.767, 21.012], [4.032, 10.656, 16.816], [0.324, 7.761, 21.212], [5.313, 6.235, 17.51], [7.148, 2.577, 14.356], [1.4, 0.97, 17.685], [3.079, 9.5, 22.968], [7.038, 7.758, 22.594], [9.548, 2.516, 19.342], [9.704, 6.013, 21.499], [9.506, 6.091, 19.387], [8.174, 5.305, 14.665], [7.032, 4.262, 22.594], [3.044, 7.738, 21.02], [8.544, 7.03, 15.562], [9.25, 3.746, 14.08], [9.704, 9.508, 21.51], [3.038, 11.262, 21.023], [3.039, 4.249, 21.014], [3.077, 5.996, 22.974], [9.704, 2.51, 21.506], [0.637, 2.511, 23.036], [0.634, 6.01, 23.032], [7.035, 11.26, 22.602], [-0.062, 2.498, 17.386], [1.32, 7.89, 17.526], [0.316, 4.26, 21.215], [1.788, 11.256, 22.611], [5.888, 9.506, 23.025], [0.317, 11.258, 21.228], [8.039, 4.139, 18.956], [7.986, 7.744, 18.827], [5.883, 6.009, 23.023], [1.366, 3.953, 17.738], [8.324, 6.017, 22.964], [3.103, 4.332, 18.778], [2.88, 7.82, 18.897], [1.838, 6.004, 19.107], [4.343, 4.539, 17.269], [1.787, 7.752, 22.604], [3.039, 11.101, 18.96], [5.061, 6.024, 15.063], [4.447, 2.51, 21.503], [0.494, 4.761, 13.995], [5.885, 2.515, 23.027], [3.794, 2.456, 19.3], [7.041, 9.484, 18.693], [4.455, 9.504, 21.501], [0.318, 5.958, 17.842], [5.563, 11.259, 21.217], [9.386, 7.732, 17.344], [1.788, 4.256, 22.602], [5.57, 7.754, 21.203], [6.982, 7.215, 16.719], [5.934, 0.676, 13.82], [6.547, 1.619, 14.068], [2.941, 10.55, 12.316], [3.886, 9.275, 14.957], [4.454, 4.099, 13.919], [1.006, 5.532, 14.906], [2.188, 5.694, 15.12], [3.963, 9.913, 15.908], [7.05, 2.45, 18.619], [8.773, 8.764, 14.543], [4.717, 5.054, 14.509], [9.295, 4.381, 17.448]]}, "run_times": ["melt and quench of 2 cells with the learned potential PET-MAD, 64 runs (156 atoms): 2,138 to 4,787 s each on 4 vCPUs (AMD EPYC, Intel Xeon).", "r²SCAN relaxation, 121 runs (156 atoms): 128 to 679 s each on 16 vCPUs (AMD EPYC, Intel Xeon).", "HSE06 single point, 3 runs (156 atoms): 426 to 552 s each on 16 vCPUs (AMD EPYC)."]}